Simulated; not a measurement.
{"formula": "YRh2IrGa4", "space_group": "R-3m", "property": "plasma frequency and Fermi velocity", "method": {"name": "r²SCAN", "program": "The DFT code and BoltzTraP2 26.3.1", "known_error": "In our tests on 28 metals, its plasma frequencies missed the measured ones by 13% in the median and were mostly too high, most of all in the magnets Fe and FeSn, at 1.7 and 2.6 times the measured."}, "notes": ["BoltzTraP2 interpolated the bands from 198 irreducible k-points. The sums over the Fermi surface are at 300 K, without spin–orbit coupling. The plasma frequency is Drude's, unscreened. All electrons are taken to have one mean free path λ, which isn't calculated. Correlations that make electrons heavier are left out."], "structure": {"cell": {"a": 4.192, "c": 25.815}, "sites": [["Y", "3a", 0, 0, 0], ["Rh", "6c", 0, 0, 0.2357], ["Ir", "3b", 0, 0, 0.5], ["Ga", "6c", 0, 0, 0.1313], ["Ga", "6c", 0, 0, 0.3999]], "relaxed_in": "r²SCAN", "starting_structure": "a calculated one from the Alexandria database"}, "values": {"plasma_frequency_eV": 4.36, "rms_fermi_velocity_1e5_m_per_s": 6.42, "resistivity_times_mean_free_path_1e-16_ohm_m2": 17.5, "lowest_plasma_frequency_eV": 2.31, "highest_plasma_frequency_eV": 5.08, "resistivity_times_mean_free_path_along_best_axis_1e-16_ohm_m2": 13.2, "resistivity_times_mean_free_path_along_worst_axis_1e-16_ohm_m2": 50.8}, "ground_state": {"method": "r²SCAN", "program": "dft", "energy_above_hull_meV_per_atom": 107, "magnetic_order": "none"}, "notes_on_the_results": {"notes": ["The plasma frequency is 5.08 eV in the ab plane and 2.31 along c, with a root mean square of 4.36. On their own k-mesh, these sums have 0.29 states per eV and atom at the Fermi level.", "The resistivity times λ is 13.2 × 10⁻¹⁶ Ω m² in the ab plane and 50.8 along c, with a harmonic mean of 17.5."]}, "run_times": {"this_property": ["r²SCAN single point with band energies (8 atoms, 392 k-points, bands at 80 k-points): 13 s on 4 vCPUs (AMD EPYC).", "r²SCAN single point with band energies, 2 runs (8 atoms, 392 k-points): 8 s (bands at 198 k-points) and 8 s (bands at 320 k-points) on 16 vCPUs (AMD EPYC).", "BoltzTraP2, band interpolation and Boltzmann transport, 2 runs (8 atoms, 5 bands): 5 s (80 irreducible k-points) and 6 s (198 irreducible k-points) on 4 vCPUs (AMD EPYC).", "Together these used 5.9 vCPU-minutes."]}}